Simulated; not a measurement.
{"formula": "Hf3CrAl3Ge2", "space_group": "P-62m", "property": "electric field gradients and quadrupole couplings", "method": {"name": "r²SCAN", "program": "dft", "known_error": "In our tests on 74 crystals, none a known magnet or with a U, 83 quadrupole couplings lay typically 10% from the measured ones, but small ones can be far off, and in four salts with nearly degenerate d orbitals Fe's Mössbauer splittings were mostly 1.6 to 3 times too large."}, "notes": ["The gradients are for atoms at rest. Vzz is the tensor's principal value of largest size. A coupling is the size of eQVzz/h, for the isotope's tabulated quadrupole moment Q (Stone, IAEA, INDC(NDS)-0833, 2021).", "Spin–orbit coupling is left out, which can move the gradients at and beside Hf. In our tests it moved some heavy elements' by next to nothing, and Bi's in Bi₂Se₃ by over half.", "The gradients are those of the magnetic state, whose order, uneven filling of the orbitals or slight distortion can give a site a gradient or an asymmetry that the structure's symmetry forbids. Where it makes a site's atoms differ, the largest is given. An NQR line leaves out the hyperfine field of that order, which would split it.", "The remaining notes are on the crystal's structure and ground state.", "r²SCAN puts the magnetic metals Cr, Fe and Co too low in energy beside many of their compounds, so one that has been made can seem unstable, most of all where that element is among its competing phases.", "r²SCAN can give a metal moments that are too large, or that the real one lacks, and can choose the wrong order."], "caution": "Some of these results are doubtful; see the notes after them.", "structure": {"cell": {"a": 6.605, "c": 4.033}, "sites": [["Hf", "3f", 0.42, 0, 0], ["Cr", "1a", 0, 0, 0], ["Al", "3g", 0.7648, 0, 0.5], ["Ge", "2d", "1/3", "2/3", 0.5]], "relaxed_in": "r²SCAN", "starting_structure": "a calculated one from the Alexandria database"}, "values": {"sites": {"Hf": {"Vzz_1e21_V_per_m2": 10.3, "asymmetry": 0.62, "isotope": "177Hf", "quadrupole_coupling_size_MHz": 837, "highest_NQR_line_MHz": 172}, "Cr": {"Vzz_1e21_V_per_m2": 0.88, "asymmetry": 0.0, "isotope": "53Cr", "quadrupole_coupling_size_MHz": 3.21, "highest_NQR_line_MHz": 1.6}, "Al": {"Vzz_1e21_V_per_m2": -2.47, "asymmetry": 0.48, "Vzz_axis": "along c", "isotope": "27Al", "quadrupole_coupling_size_MHz": 8.76, "highest_NQR_line_MHz": 2.52}, "Ge": {"Vzz_1e21_V_per_m2": -4.25, "asymmetry": 0.0, "isotope": "73Ge", "quadrupole_coupling_size_MHz": 20.1, "highest_NQR_line_MHz": 3.36}}}, "ground_state": {"method": "r²SCAN", "program": "dft", "energy_above_hull_meV_per_atom": 103, "magnetic_order": "antiferromagnetic"}, "notes_on_the_results": {"notes": ["By Löwdin's projections, Al's p orbital along the axis of Vzz holds 0.93 electrons, and the two across it 0.70 each on average. These counts move charge from anions to cations, so they compare only between sites with like neighbours, and to about 0.03 electron. In our tests such counts followed large changes of a gradient, but not always those of about 10%.", "At Hf, Cr and Ge, a coarser mesh of k-points may change the gradient by up to a quarter, or by 0.04 × 10²¹ V/m² where it is small."]}, "run_times": {"this_property": ["r²SCAN single point with electric field gradients, 2 runs (18 atoms, spin-polarised): 63 s (384 k-points) and 78 s (800 k-points) on 16 vCPUs (AMD EPYC).", "r²SCAN single point (18 atoms, 384 k-points, spin-polarised): 75 s on 16 vCPUs (AMD EPYC).", "Together these used 58 vCPU-minutes."]}}